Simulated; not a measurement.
{"formula": "La2PdAl2", "space_group": "C2/m", "property": "electric field gradients and quadrupole couplings", "method": {"name": "r²SCAN", "program": "our DFT code", "known_error": "In our tests on 74 crystals, 83 quadrupole couplings of various elements lay typically 10% from the measured ones, and within 25% four times in five, though small ones can be far off."}, "notes": ["The gradients are for atoms at rest. Vzz is the tensor's principal value of largest size. A coupling is the size of eQVzz/h, for the isotope's tabulated quadrupole moment Q (Stone, IAEA, INDC(NDS)-0833, 2021). A site's number counts its element's sites in the structure's order.", "The gradient at Pd is what is left of large parts that cancel. In our repeats of gradients over 0.3 × 10²¹ V/m² that passed our other checks, our DFT code's and VASP's sizes differed by over a quarter at 3 of 36 sites of Pd and 12 of 55 of Pt."], "caution": "Some of these results are doubtful; see the notes after them.", "structure": {"cell": {"a": 10.874, "b": 4.74, "c": 10.307, "beta": 114.27}, "sites": [["La", "4i", 0.0799, 0, 0.3799], ["La", "4i", 0.3314, 0, 0.8091], ["Pd", "4i", 0.3514, 0, 0.125], ["Al", "4i", 0.0995, 0, 0.9538], ["Al", "4i", 0.3821, 0, 0.3855]], "relaxed_in": "r²SCAN", "starting_structure": "a calculated one from the Alexandria database"}, "values": {"sites": {"La1": {"Vzz_1e21_V_per_m2": -14.6, "asymmetry": 0.61, "isotope": "139La", "quadrupole_coupling_size_MHz": 72.7, "highest_NQR_line_MHz": 15.0}, "La2": {"Vzz_1e21_V_per_m2": 12.8, "asymmetry": 0.89, "isotope": "139La", "quadrupole_coupling_size_MHz": 63.8, "highest_NQR_line_MHz": 12.5}, "Pd": {"Vzz_1e21_V_per_m2": 2.82, "asymmetry": 0.65, "isotope": "105Pd", "quadrupole_coupling_size_MHz": 45.0, "highest_NQR_line_MHz": 12.6}, "Al1": {"Vzz_1e21_V_per_m2": 1.3, "asymmetry": 0.01, "Vzz_axis": "along c", "isotope": "27Al", "quadrupole_coupling_size_MHz": 4.61, "highest_NQR_line_MHz": 1.38}, "Al2": {"Vzz_1e21_V_per_m2": 0.82, "asymmetry": 0.27, "Vzz_axis": "at 42° to its shortest bond (to Pd)", "isotope": "27Al", "quadrupole_coupling_size_MHz": 2.91, "highest_NQR_line_MHz": 0.861}}}, "ground_state": {"method": "r²SCAN", "program": "our DFT code", "energy_above_hull_meV_per_atom": 68, "magnetic_order": "none"}, "notes_on_the_results": {"notes": ["By Löwdin's projections, Al1's p orbital along the axis of Vzz holds 0.70 electrons, and the two across it 0.78 each on average; Al2's p orbital along the axis of Vzz holds 0.76 electrons, and the two across it 0.76 each on average. These counts move charge from anions to cations, so they compare only between sites with like neighbours, and to about 0.03 electron. In our tests an imbalance of under 0.2 electron followed the gradient poorly.", "At La1, La2 and Pd, a coarser mesh of k-points may change the gradient by up to a quarter, or by 0.04 × 10²¹ V/m² where it is small.", "Where the asymmetry is near 1, Vzz's sign and axis say little."]}, "run_times": {"this_property": ["Our DFT code, r²SCAN single point with electric field gradients, 2 runs (10 atoms): 22 s (882 k-points) and 31 s (1,701 k-points) on 16 vCPUs (AMD EPYC).", "Our DFT code, r²SCAN single point (10 atoms, 450 k-points): 11 s on 16 vCPUs (AMD EPYC).", "Together these used 17 vCPU-minutes."]}}